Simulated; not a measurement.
{"formula": "LuYO2(O2)", "space_group": "Cm", "property": "point defect", "of": {"defect": "N on O's site", "site": ["O", "2a", 0.5872, 0, 0.7842]}, "method": {"name": "r²SCAN supercell at one k-point, searched from several starting structures in PBEsol, relaxed in VASP, given its energies by single points in our DFT code, corrected for its size, and set against HSE06's band edges", "program": "VASP 6.6.1 for the supercells' structures, with our DFT code for their energies, our DFT code for the band edges and the permittivity, and pydefect 0.10.1 for the correction", "known_error": "Twenty-four acceptors' levels were 0.26 eV from measured ones on average, and mostly too deep; formation energies were 0.5 eV off for Schottky and Frenkel pairs, nearly all in halides, and a like calculation of neutral oxygen vacancies was 0.8 eV off. All those tests but the oxygen vacancies' had VASP's energies for the supercells, and not our DFT code's. The cells weren't relaxed again in our DFT code, which would usually change the energies only slightly. A capture's relaxation and emission peak are more sensitive to that."}, "notes": ["The remaining notes are on the crystal's structure and ground state.", "The gap in r²SCAN is typically 20 to 30% too narrow, by our tests."], "caution": "Some of these results are doubtful; see the notes after them.", "values": {"host_band_gap_eV": 5.85, "stable_charges": [3, 1, 0, -1], "further_charges_may_be_stable": true, "transition_levels": [{"charges": "+3/+1", "above_valence_band_eV": null, "below_conduction_band_eV": null}, {"charges": "+1/0", "above_valence_band_eV": 2.18, "below_conduction_band_eV": 3.67}, {"charges": "0/-1", "above_valence_band_eV": 2.66, "below_conduction_band_eV": 3.19}], "formation_energy_with_fermi_level_at_valence_band_top_eV": {"+3": null, "+2": null, "+1": null, "0": 4.56, "-1": 7.22}, "formation_energy_with_fermi_level_in_mid_gap_eV": 4.29, "growth_for_these_energies": {"chemical_potentials_from_elements_at_0_K_eV": {"N": -1.29, "O": 0.0}, "in_equilibrium_with": ["the phases into which the crystal would decompose, in its place", "solid Y₂O₂(O₂) (structure by analogy)", "solid YO(NO₃) from the Materials Project"]}, "unpaired_electrons": {"+3": null, "+1": null, "0": 1, "-1": 0}, "capture_of_a_carrier": {"charge_before": 0, "captures": "electron", "zero_phonon_line_eV": 3.19, "relaxation_energy_eV": 1.1, "mean_phonon_energy_meV": 81, "huang_rhys_factor": 13.6, "classical_barrier_to_nonradiative_capture_eV": 1.0, "emission_peak_if_radiative_eV": 2.09, "emission_width_at_300_K_eV": 0.73}}, "structure": {"cell": {"a": 6.77, "b": 3.65, "c": 6.103, "beta": 96.04}, "sites": [["Lu", "2a", 0, 0, 0], ["Y", "2a", 0.3635, 0, 0.457], ["O", "2a", 0.0346, 0, 0.3693], ["O", "2a", 0.327, 0, 0.0773], ["O", "2a", 0.5872, 0, 0.7842], ["O", "2a", 0.7745, 0, 0.6817]], "relaxed_in": "r²SCAN", "starting_structure": "a calculated one from the Alexandria database"}, "ground_state": {"method": "r²SCAN", "program": "our DFT code", "energy_above_hull_meV_per_atom": 17, "magnetic_order": "none"}, "notes_on_the_results": {"notes": ["Charges from +3 to −1 were calculated, in a supercell of 66 atoms whose images lie 9.5 Å apart. There, at one mean-value k-point, away from Γ, VASP relaxed 19 defect structures with PBEsol, and then, with r²SCAN, the best at each charge that the defect held. A relaxation stops, often at its first step in the second functional, once it is predicted to gain under 4 meV more in the first or 8 meV in the second, and that gain is counted. One that runs out of steps may have up to 50 meV left. The size correction (after Kumagai and Oba) uses a static permittivity of 10.4 to 11.6 by axis. Of three sites it is on the one that is lowest at a charge of −1, by 0.02 and 1.69 eV in PBEsol. Its other charges were started only there, and on another site its levels may differ. Of the four sites that O has, only three were calculated.", "Aligned by the mean electrostatic potential, HSE06's valence-band top lies 0.90 eV below r²SCAN's, and its conduction-band bottom 0.61 eV above r²SCAN's, whose gap is 4.35 eV with the supercell's settings. Unless it is said below, a deep level stays put while those edges move, so its depth changes by that edge's shift.", "The formation energies and levels are from single points in our DFT code with r²SCAN, at the same k-point, on the structures that VASP relaxed: the perfect cell's and the defect's at charges of +3, +2, +1, 0 and −1. The elements' energies are our DFT code's too, as the chemical potentials are. The structures, the spins, the orbitals that decide which states count and the relaxation that follows a capture are VASP's. So are r²SCAN's own gap and band edges above, and the energy by which the perfect crystal traps a carrier, which therefore compares only roughly with the energies here.", "A charge between +3 and +1 may be stable too.", "At a charge of −1, it has 1 O at 1.50 Å, where O had 1 O at 1.47 Å. At a charge of 0, with one unpaired electron and 60% of the atoms' spin on one N, it has 1 O at 1.37 Å, where O had 1 O at 1.47 Å. At a charge of +1, with two unpaired electrons and 84% of the atoms' spin on one N and one O, it has 1 O at 1.27 Å, where O had 1 O at 1.47 Å. At a charge of +3, it has 2 O at 1.27 to 1.30 Å, where O had 1 O at 1.47 Å, and lies 0.6 Å off the site, and one O atom has moved 1.2 Å towards the defect's site.", "By these energies the crystal can't form from O₂ at 1000 K and 1 bar (−1.10 eV for O), so, of the growths that its competing phases allow, the one that needs the least of that gas is taken, whether or not it is the best. These energies put the crystal 14 meV per atom above its competing phases of other formulas, which is within the functional's error, so it is taken as level with them, which narrows the chemical potentials' range or fixes them.", "At a charge of 0 the defect can capture an electron from the conduction-band bottom, which frees 3.19 eV. The atoms then move, by 2.8 amu^½ Å in mass-weighted distance, and give 1.10 eV to phonons, so the emission peaks at 2.09 eV. Of that relaxation, 0.34 eV is the correction for the cell's size, mostly for the ions' polarisation beyond it. The motion and its forces are only those within the cell. By the forces that set off that motion, the phonons' mean energy is 81 meV, and so the Huang–Rhys factor is 14. That makes the band 0.70 eV wide at half its height in the cold, and 0.73 eV at 300 K. The two states' parabolas cross 1.00 eV up, which is the classical barrier to capture without light. Any error in HSE06's gap passes into these energies. Stiff modes rule the phonons' mean energy, so the Huang–Rhys factor is a lower bound. The electron is taken from its band's edge, though by this method it first traps itself in this crystal, by 2.76 eV, which would lower the zero-phonon line by as much. In our tests in GaN, this method's emission peaks were 0.15 to 0.9 eV too low.", "The level (+3/+1) lies inside r²SCAN's own valence band, and would leave the gap if it moved with that edge to HSE06's. By this method, the last hole at a charge of +3 is bound hardly more deeply, if at all, than one that traps itself in the perfect crystal, which gains 0.72 eV with its self-interaction avoided. So it may belong or pass to the host, and that charge may not be stable. Each charge's spin was chosen at a k-point that splits degenerate levels, and in PBEsol unless another came close there, so a higher one may be the true one. Only the nearest neighbours are listed, so longer bonds may be left out. HSE06 often makes so wide a gap too narrow, by a few tenths of an eV or, in the widest, by over 2 eV, so levels may lie further from one edge or both than is given, and one just inside the true gap may be missed. The edges' error also passes into the formation energies of charged states, and of those with a shallow or localised carrier.", "With two or more holes, this defect may have a lower structure than the search found, since the atoms around it can then bond or move in more ways than were tried. So the values that this is likeliest to change aren't given, and the others are for the structures that were found."]}, "run_times": {"this_property": ["Our DFT code, r²SCAN single point, 7 runs: from 10 s (6 atoms, 128 k-points) to 89 s (66 atoms, 1 k-point, spin-polarised) on 4 vCPUs (Intel Xeon), summing to 4.0 min.", "Our DFT code, HSE06 single point with band energies (6 atoms, 75 k-points, bands at 8 k-points): 32 s on 16 vCPUs (AMD EPYC).", "Our DFT code, r²SCAN single point with band energies (6 atoms, 256 k-points, bands at 4 k-points): 7 s on 4 vCPUs (Intel Xeon 6975P-C).", "Our DFT code, r²SCAN DFPT Γ-point phonons, permittivity and Born charges with their ground state (6 atoms, 128 k-points, further k-points of its own for the field's response): 22 s on 4 vCPUs (Intel Xeon 6975P-C).", "pydefect, finite-size charge corrections, 22 runs: 2 to 3 s each on 4 vCPUs, summing to 54 s.", "Its runs, timed or not, include those on the perfect crystal, and any on an element, but not those behind its hull of competing phases."]}}